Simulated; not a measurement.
{"formula": "La4Rh2In5", "space_group": "P2/m", "property": "optical response and colour of a metal", "method": {"name": "r²SCAN", "program": "dft", "known_error": "In our tests on 21 metals, its reflectance near 633 nm missed the measured one by 4 percentage points in the median, but by 19 to 28 in copper, TiN and AuAl₂, and in an earlier test by 38 in VN."}, "notes": ["The spectrum is that of independent particles, without local fields or spin–orbit coupling. The free electrons' damping isn't calculated, but taken as 0.1 eV. The transitions between bands are smeared by 0.1 eV, and their lifetimes, which would smooth peaks and dips, are left out.", "A reflectance is a flat surface's at normal incidence, and the colour is that of its mirror reflection in daylight. They and ε are means over polarisations. The film is free-standing and has that mean ε, and the sunlight is AM1.5G. The sphere is far smaller than the wavelength, and a value for a range is a mean over photon energy.", "r²SCAN misplaces the f levels of La, so the transitions from or to them are unreliable.", "The lowest plasmon is taken as the first energy at which ε₁ rises through zero with an ε₂ under 2, or under 5 if that zero is sharp. The strongest peak of energy loss can lie far higher. Over 8 eV ε₁ often grazes zero, so the plasmon can be many eV wide, and another zero could have counted. Its energy hasn't been tested against measurement."], "structure": {"cell": {"a": 7.917, "b": 3.862, "c": 9.802, "beta": 93.98}, "sites": [["La", "2m", 0.2783, 0, 0.5544], ["La", "2m", 0.3295, 0, 0.1498], ["Rh", "2n", 0.4192, 0.5, 0.3542], ["In", "1b", 0, 0.5, 0], ["In", "2n", 0.0463, 0.5, 0.3195], ["In", "2n", 0.3143, 0.5, 0.8443]], "relaxed_in": "r²SCAN", "starting_structure": "a calculated one from the Alexandria database"}, "values": {"unscreened_plasma_energy_of_free_electrons_eV": 3.35, "least_unscreened_plasma_energy_over_polarisations_eV": 2.9, "polarisation_of_plasmon_and_onset": "in the direction in which the crystal conducts best", "lowest_plasmon_eV": 11.87, "interband_onset_eV": null, "reflectance_percent": {"450 nm": 50, "550 nm": 54, "633 nm": 59, "650 nm": 60}, "permittivity_at_633_nm": {"ε1": -6.1, "ε2": 17}, "interband_ε2": {"0.5 eV": 87, "0.75 eV": 53, "1 eV": 35, "1.25 eV": 29, "1.5 eV": 24, "2 eV": 16, "3 eV": 11, "5 eV": 7.4}, "plasmonic_quality_−ε1/ε2_at_633_nm": 0.36, "colour_CIELAB": {"L*": 79, "a*": 1, "b*": 5, "C*": 5}, "sunlight_absorbed_by_an_opaque_piece_percent": 39, "daylight_through_a_10_nm_film_percent": 29, "width_of_hyperbolic_range_eV": 0.0, "absorption_of_a_small_sphere_in_water_um2_per_um3": {"400 to 700 nm": 19, "700 to 1350 nm": 5.3}, "mean_interband_ε2_from_800_to_2500_nm": 42}, "ground_state": {"method": "r²SCAN", "program": "dft", "energy_above_hull_meV_per_atom": 79, "magnetic_order": "none"}, "notes_on_the_results": {"notes": ["The free electrons' plasma energy is 3.35 eV (4.1 along b, 3.0 at 41° from a and 2.9 at 45° from c). The plasmon is given for light polarised in the direction in which the crystal conducts best. With the transitions between bands, the lowest plasmon lies at 11.87 eV, where that polarisation's ε₁ rises through zero and ε₂, with the free electrons' part, is 0.52.", "For light polarised in the direction in which the crystal conducts best, the ε₂ of the transitions between bands is already over 1 at 0.3 eV, the lowest energy that is looked at, so no onset is given. A clear window, in which it stays under 1 just above the plasmon, is looked for only where the plasmon lies under 5 eV.", "At 633 nm, depending on the polarisation, the reflectance runs from 57 to 62%, a contrast of 5 points.", "The absorption of a small sphere of it in water has no strong, clear peak between 0.5 and 5 eV, but rises to 72 μm² per μm³ by 5 eV. The sphere's plasmon needs ε₁ near −3.5 and a small ε₂."]}, "run_times": {"this_property": ["r²SCAN single point with independent-particle optics (11 atoms, 216 k-points, 108-point k-mesh for the optics, 214 bands, k·p interpolation between the k-points): 85 s on 16 vCPUs (AMD EPYC)."]}}